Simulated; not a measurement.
{"formula": "DyCu4Al8", "space_group": "I4/mmm", "property": "relaxed structure and formation energy", "method": {"name": "r²SCAN", "program": "our DFT code", "known_error": "On compounds of trivalent lanthanides with 4f in the core in our tests, it missed measured volumes by 1.5% and five formation enthalpies by 0.1 eV per atom on average. Its competing phases and elements may have used one too. Put on one zero, their energies agreed within 0.13 meV per atom in nine of ten, but about one magnetic run in fifty ended in another state."}, "notes": ["A learned potential took the relaxation's first steps, and DFT finished it. No distortion of lower symmetry was looked for, except any that an order of spins or orbitals brings, so the crystal may be unstable against one.", "The hull is built from a list of measured and predicted phases of these elements, in the same method. Most of those were relaxed by a learned potential and then loosely by DFT, which in a few left the potential's cell as it was.", "The states at the Fermi level are averaged over about 0.1 eV.", "A label such as Al1 counts that element's sites, in the structure's order.", "The formation energy is relative to hcp Dy (taken without spin, though weak 5d moments would lower it by about 20 meV per atom), fcc Cu and fcc Al.", "Our list of phases has no other structure of this formula, so none was compared.", "Dy is calculated as trivalent, with its 4f electrons held in the core, so their moment and levels are left out. Its PAW file is pslibrary's, regenerated with an added f projector that was set by agreement with VASP.", "Holding 4f in the core leaves false steps in formation energy from one lanthanide to the next. The energy above the hull mostly cancels these steps. A frozen 4f shell overstates the lanthanides' contraction. In our r²SCAN tests against measured cells, insulators' volumes were typically 2% too large with Pr or Nd and 1 to 2% too small with Dy to Tm, against 0.5% too large with Y, La or Lu."], "structure": {"cell": {"a": 8.735, "c": 5.089}, "sites": [["Dy", "2a", 0, 0, 0], ["Cu", "8f", 0.25, 0.25, 0.25], ["Al", "8i", 0.3482, 0, 0], ["Al", "8j", 0.281, 0.5, 0]], "relaxed_in": "r²SCAN", "before_relaxation": {"source": "a calculated one from the Materials Project", "space_group": "I4/mmm", "cell": {"a": 8.724, "c": 5.091}, "sites": [["Dy", "2a", 0, 0, 0], ["Cu", "8f", 0.25, 0.25, 0.25], ["Al", "8i", 0.3483, 0, 0], ["Al", "8j", 0.2813, 0.5, 0]]}}, "values": {"formation_energy_eV_per_atom": -0.345, "energy_above_hull_meV_per_atom": 0, "band_gap_eV": 0.0, "states_at_fermi_level_per_eV_per_atom": 0.25, "unenhanced_sommerfeld_coefficient_mJ_per_K2_per_mol_of_atoms": 0.59, "density_g_per_cm3": 5.41, "volume_Å3_per_atom": 14.93, "magnetic_order_without_4f_moments": "none", "dimensions_of_bonding": 3, "is_polar": false, "nearest_neighbours_Å": {"Cu–Al": 2.54, "Al–Al": 2.65, "Dy–Al": 3.04}, "neighbours": {"Dy": "12 Al (4 at 3.04 and 8 at 3.18 Å) and 8 Cu at 3.34 Å", "Cu": "8 Al (4 at 2.54 and 4 at 2.67 Å), 2 Cu at 2.54 Å and 2 Dy at 3.34 Å [icosahedron]", "Al1": "9 Al (5 at 2.65 to 2.79 and 4 at 3.16 Å), 4 Cu at 2.67 Å and 1 Dy at 3.04 Å", "Al2": "4 Cu at 2.54 Å, 6 Al (2 at 2.71, 2 at 2.78 and 2 at 2.79 Å) and 2 Dy at 3.18 Å [distorted icosahedron]"}, "lowest_mixture_of_other_formulas": [{"formula": "DyCu5Al7", "space_group": "Imm2", "share_of_atoms": 0.5, "formation_energy_eV_per_atom": -0.381, "structure_is_by_analogy": true}, {"formula": "CuAl2", "space_group": "Fm-3m", "share_of_atoms": 0.346, "formation_energy_eV_per_atom": -0.211, "structure_is_from": "the Materials Project"}, {"formula": "DyAl3", "space_group": "P6_3/mmc", "share_of_atoms": 0.154, "formation_energy_eV_per_atom": -0.477, "structure_is_from": "the Materials Project"}], "energy_above_that_mixture_meV_per_atom": -8}, "notes_on_the_results": {"notes": ["The relaxed crystal is itself among the listed phases, one from the Materials Project, and the Materials Project or the COD lists a sample in its space group.", "No lower state came from starting with parallel spins."]}, "run_times": {"relaxation_and_ground_state": ["The learned potential PET-OMat, first guess at the structure, which DFT may not use (13 atoms): 10 s on 4 vCPUs (AMD EPYC).", "Our DFT code, r²SCAN single point, 5 runs (13 atoms): from 7 s (160 k-points, light settings) to 15 s (500 k-points) on 4 vCPUs (AMD EPYC), summing to 55 s.", "Our DFT code, r²SCAN relaxation, 2 runs (13 atoms): 9 s (180 k-points, 5 steps) and 9 s (500 k-points, 4 steps) on 16 vCPUs (AMD EPYC).", "Our DFT code, r²SCAN single point with band energies (13 atoms, 256 k-points, bands at 140 k-points): 9 s on 16 vCPUs (AMD EPYC).", "Together these used 12 vCPU-minutes."]}}